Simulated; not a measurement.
{"formula": "Y8CuTe4Se3", "space_group": "R-3m", "property": "Bader charges", "method": {"name": "r²SCAN+rVV10, with Bader's analysis of the density", "program": "our DFT code", "known_error": "In our tests on over 100 crystals, our DFT code's and VASP's mean charges of an element differed by 0.01 e in the median, and by about 0.3 e at most, in perchlorates, where our DFT code's match a calculation with all the electrons."}, "notes": ["Sites are numbered by element in the order of the structure's list, and are given only where an element's atoms differ by 0.05 e or more.", "A Bader charge is not an oxidation state: in a salt it's usually smaller, and in an alloy it also counts how the atoms share the space.", "Our own script averages the atoms' charges, and gives any maximum of the density on a bond between two like atoms of a non-metal or metalloid to those atoms.", "Electrons between the atoms, as in an electride, count as an atom's unless the density has a maximum there.", "The values leave out spin–orbit coupling."], "structure": {"cell": {"a": 8.351, "c": 21.004}, "sites": [["Y", "6c", 0, 0, 0.2591], ["Y", "18h", 0.1581, 0.8419, 0.0723], ["Cu", "3a", 0, 0, 0], ["Te", "3b", 0, 0, 0.5], ["Te", "9d", 0.5, 0, 0.5], ["Se", "9e", 0.5, 0, 0]], "relaxed_in": "r²SCAN+rVV10", "starting_structure": "a calculated one from the Alexandria database"}, "values": {"mean_charges_e": {"Y": 1.66, "Cu": -2.44, "Te": -1.47, "Se": -1.66}, "charges_of_unlike_sites_e": {"Te1": -1.39, "Te2": -1.49}, "mean_basin_volumes_Å3": {"Y": 16.8, "Cu": 32.1, "Te": 39.9, "Se": 32.3}}, "ground_state": {"method": "r²SCAN+rVV10", "program": "our DFT code", "energy_above_hull_meV_per_atom": 15, "magnetic_order": "none"}, "run_times": {"this_property": ["Our DFT code, r²SCAN+rVV10 single point with Bader charges (16 atoms, 8×8×8 k-mesh): 35 s on 16 vCPUs (Intel Xeon)."]}}